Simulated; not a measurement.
{"formula": "Bi4V2O11", "space_group": "P1", "property": "relaxed structure and formation energy", "method": {"name": "r²SCAN", "program": "dft", "known_error": "On oxides and halides in our tests, it missed measured formation enthalpies by 0.07 eV per atom and volumes by 1% on average. Its competing phases and elements may have used any of our builds. Put on one zero, their energies agreed within 0.13 meV per atom in nine of ten, but about one magnetic run in fifty ended in another state."}, "notes": ["A learned potential took the relaxation's first steps, and DFT finished it. No distortion of lower symmetry was looked for, except any that an order of spins or orbitals brings, so the crystal may be unstable against one.", "The values with spin–orbit coupling rest on a further run, with no atom moved. All the others leave it out. In our tests on four compounds of Pb, formation energies lay 0.12 eV per atom below measured enthalpies on average without the coupling, and 0.03 below with it.", "The hull is built from a list of measured and predicted phases of these elements, in the same method. Most of those were relaxed by a learned potential and then loosely by DFT, which in a few left the potential's cell as it was.", "In our tests the cohesive energies of 22 transition metals missed by 0.4 eV per atom on average, and a compound carries its elements' errors in proportion.", "Without spin–orbit coupling, which lowers free atoms of Tl, Pb, Bi and Po, the cohesive energy is too high.", "A label such as Bi1 counts that element's sites, in the structure's order.", "The formation energy is relative to rhombohedral Bi, bcc V and O₂ molecules.", "With spin–orbit coupling a gap in r²SCAN is usually too narrow, so it needn't be nearer the real one than the gap without."], "caution": "Some of these results are doubtful; see the notes after them.", "structure": {"cell": {"a": 5.711, "b": 6.886, "c": 8.475, "alpha": 76.56, "beta": 75.04, "gamma": 69.87}, "sites": [["Bi", "1a", 0, 0, 0], ["Bi", "1a", 0.0736, 0.4235, 0.6472], ["Bi", "1a", 0.579, 0.604, 0.3436], ["Bi", "1a", 0.9062, -0.0051, 0.5398], ["V", "1a", 0.4451, 0.1384, 0.2945], ["V", "1a", 0.5839, 0.8214, 0.9024], ["O", "1a", 0.0208, 0.059, 0.7404], ["O", "1a", 0.1744, 0.0928, 0.2877], ["O", "1a", 0.217, 0.6985, 0.5122], ["O", "1a", 0.3456, 0.7186, 0.011], ["O", "1a", 0.4012, 0.297, 0.4414], ["O", "1a", 0.4439, 0.0746, 0.8564], ["O", "1a", 0.5894, 0.2403, 0.1142], ["O", "1a", 0.659, 0.8958, 0.3561], ["O", "1a", 0.7524, 0.7292, 0.7172], ["O", "1a", 0.7974, 0.7762, 0.0321], ["O", "1a", 0.8289, 0.4218, 0.5027]], "relaxed_in": "r²SCAN", "before_relaxation": {"source": "a calculated one from the Alexandria database", "space_group": "P1", "cell": {"a": 5.832, "b": 6.946, "c": 8.615, "alpha": 76.25, "beta": 73.98, "gamma": 70.45}, "sites": [["Bi", "1a", 0, 0, 0], ["Bi", "1a", 0.0655, 0.4302, 0.6443], ["Bi", "1a", 0.5803, 0.6141, 0.3443], ["Bi", "1a", 0.9127, 0.0002, 0.5364], ["V", "1a", 0.458, 0.1463, 0.2926], ["V", "1a", 0.5743, 0.8238, 0.9044], ["O", "1a", 0.0039, 0.0767, 0.7416], ["O", "1a", 0.1914, 0.094, 0.2863], ["O", "1a", 0.22, 0.7065, 0.5166], ["O", "1a", 0.3398, 0.7113, 0.0104], ["O", "1a", 0.4056, 0.3086, 0.439], ["O", "1a", 0.4208, 0.0782, 0.8639], ["O", "1a", 0.613, 0.2475, 0.1101], ["O", "1a", 0.6705, 0.9055, 0.3571], ["O", "1a", 0.7514, 0.7365, 0.7163], ["O", "1a", 0.78, 0.7809, 0.0366], ["O", "1a", 0.8346, 0.4237, 0.495]]}}, "values": {"formation_energy_eV_per_atom": -1.806, "energy_above_hull_meV_per_atom": 80, "cohesive_energy_eV_per_atom": 4.73, "band_gap_eV": 3.19, "gap_is_direct": false, "least_direct_gap_eV": 3.24, "density_g_per_cm3": 6.2, "volume_Å3_per_atom": 17.56, "magnetic_order": "none", "formation_energy_with_spin_orbit_eV_per_atom": -1.697, "band_gap_with_spin_orbit_eV": 2.89, "least_direct_gap_with_spin_orbit_eV": 2.98, "dimensions_of_bonding": 3, "is_polar": true, "nearest_neighbours_Å": {"V–O": 1.65, "Bi–O": 2.09}, "neighbours": {"Bi1": "5 O at 2.12 to 2.68 Å [2 more O at 3.12 to 3.21 Å]", "Bi2": "5 O at 2.09 to 2.55 Å", "Bi3": "5 O (3 at 2.10 to 2.24 and 2 at 2.53 to 2.79 Å) [1 more O at 3.24 Å]", "Bi4": "6 O (4 at 2.15 to 2.39 and 2 at 2.68 to 2.77 Å) [1 more O at 3.11 Å]", "V1 and V2": "4 O at 1.65 to 1.76 Å [VO₄ tetrahedron, angles 105 to 117°]", "O1": "3 Bi (1 at 2.12, 1 at 2.15 and 1 at 2.55 Å, the nearest two 145° apart)", "O2, O4 and O7": "1 V at 1.66 to 1.71 Å and 1 Bi at 2.24 to 2.46 Å (V–O–Bi 102 to 120°)", "O3": "3 Bi (1 at 2.17, 1 at 2.21 and 1 at 2.27 Å)", "O5 and O9": "1 V at 1.75 to 1.76 Å and 2 Bi at 2.28 to 2.53 Å", "O6": "1 V at 1.65 Å and 1 Bi at 2.68 Å (V–O–Bi 88°)", "O8 and O10": "1 V at 1.75 Å and 2 Bi (1 at 2.16 to 2.24 and 1 at 2.68 to 2.79 Å)", "O11": "3 Bi (1 at 2.09, 1 at 2.10 and 1 at 2.77 Å, the nearest two 146° apart)"}, "shortest_distances_of_other_pairs_Å": {"Bi–V": 3.09, "Bi–Bi": 3.66}, "lowest_mixture_of_other_formulas": [{"formula": "BiVO4", "space_group": "I4_1/a", "share_of_atoms": 0.642, "formation_energy_eV_per_atom": -2.116, "structure_is_from": "the Materials Project"}, {"formula": "Bi24V2O41", "space_group": "P222", "share_of_atoms": 0.358, "formation_energy_eV_per_atom": -1.446, "structure_is_from": "the Materials Project"}], "energy_above_that_mixture_meV_per_atom": 70}, "notes_on_the_results": {"notes": ["Through its 5 to 6 O, each Bi shares edges with 0 to 3 Bi and 0 to 1 V, and corners with 2 to 5 Bi (Bi–O–Bi 105 to 146°) and 2 to 3 V. Through its 4 O, V1 shares corners with 6 Bi. Through its 4 O, V2 shares an edge with 1 Bi, and corners with 4 Bi.", "Such an estimate is often off by about 10 meV per atom. The estimate rests on a structure that a learned potential relaxed, and DFT didn't.", "Another structure of this formula, one from the Materials Project in space group P2_1/c, lies 75 meV per atom below the crystal. That structure has a formation energy of −1.881 eV per atom and 14.4 Å³ per atom, and is listed with 34 atoms in its primitive cell. On its own mesh of k-points, that structure's gap is 2.7 eV in r²SCAN.", "No moments survive from a start with parallel spins.", "The band gap is indirect, from Γ to a point near k = (−0.01, 0.37, 0.46). The least direct gap lies at a point near k = (0, 0.11, 0.33). Here k is in the reciprocal axes of the conventional cell.", "Without spin–orbit coupling, a wide gap in r²SCAN of an oxide of Bi is typically within about 10% of the measured edge of absorption."]}, "run_times": {"relaxation_and_ground_state": ["The learned potential PET-OMat, first guess at the structure, which DFT may not use (17 atoms): 10 s on 4 vCPUs (Intel Xeon).", "r²SCAN single point, 2 runs (17 atoms): 15 s (32 k-points, spin-polarised) and 19 s (140 k-points) on 16 vCPUs (Intel Xeon).", "r²SCAN single point (17 atoms, 18 k-points): 9 s on 4 vCPUs (Intel Xeon).", "r²SCAN relaxation (17 atoms, 32 k-points, 9 steps): 16 s on 16 vCPUs (Intel Xeon).", "r²SCAN single point with band energies, 2 runs (17 atoms, 32 k-points): 18 s (bands at 52 k-points) and 31 s (bands at 129 k-points) on 16 vCPUs (Intel Xeon).", "r²SCAN+SOC single point with band energies, 2 runs (17 atoms, 18 k-points): 25 s (bands at 16 k-points) and 40 s (with a search for the band edges over many further k-points) on 16 vCPUs (Intel Xeon).", "Together these used 45 vCPU-minutes."]}}